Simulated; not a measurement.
{"title": "A matched pair for the selective deposition of Ru: Ru(chd)(CO)₃, with SiMe₃(NMe₂) as the inhibitor, on Cu(111) and on SiOCH", "precursor": "Ru(chd)(CO)₃ [tricarbonyl(1,3-cyclohexadiene)ruthenium]", "inhibitor": "SiMe₃(NMe₂) [(dimethylamino)trimethylsilane]", "co-reactant": "H₂ [hydrogen]", "series": ["Selective deposition: each precursor, after SiMe₃(NMe₂) [(dimethylamino)trimethylsilane], on two surfaces. The first is bare Cu(111), and the second is methylated amorphous SiO₂ (a model of SiOCH), with 2.8 Si–CH₃ and 1.4 OH per nm²", "Selective deposition: Ru(chd)(CO)₃ [tricarbonyl(1,3-cyclohexadiene)ruthenium], after each inhibitor, on two surfaces. The first is bare Cu(111), and the second is methylated amorphous SiO₂ (a model of SiOCH), with 2.8 Si–CH₃ and 1.4 OH per nm²"], "method": "Plane-wave PAW DFT, on periodic slabs. Learned potentials quenched any glass and proposed the poses and paths, and r²SCAN+rVV10 refined the lowest, so it gives the structures, bond lengths and charges. The other functionals' energies are single points on those structures, with hybrids only where the slab has a gap. A lower pose or path may exist, and only a few sorts of first reaction were searched. On a layer those were up to three sorts at what is left of the surface, and one attack on the inhibitor.", "known_errors": "Such calculations failed our test of whether they predict a measured selectivity. A kinetic rule, which we fixed beforehand, turned their energies into a call of growth on one surface, on the other, or with no selectivity. It was right for 22 of 50 published cases (44%), where always saying “no selectivity” is right for 25. Of the 25 selective cases it got 6 and had 3 backwards, and it called 9 of the other 25 selective. Where all the functionals agreed it was right for 19 of 38. On 24 further cases it got 11, as does that same guess. This tests the slabs, the energies and that rule together, and says nothing of any one energy's accuracy. The simpler comparisons of rates that are given here weren't tested themselves, and neither they nor the methods' agreement should be read as a forecast of whether or where a film grows. Each surface is one small, ideal patch, which is taken to stay as it is. A rate is that of the most reactive site that was found, however scarce, so a face with few such sites can seem as reactive as one with many. Steps, grain boundaries, dirt, later reactions, the precursor's decomposition in the gas and the growth of nuclei are left out, so a ratio of first steps' rates isn't a film's selectivity. This method's transition states missed our check against measurements: r²SCAN+rVV10 put 18 of 19, mostly of small molecules on silicon and metals, lower against the gas than experiments do, and was off by 0.38 eV on average (76% of their mean size, or 3.7 decades in a rate at 250 °C), and rev-vdW-DF2 by 0.30 eV (59%). A second check judged r²SCAN+rVV10's mean errors by pass marks that we fixed beforehand. Its measurements are mostly of small molecules, and its desorptions mostly of weakly bound ones, near 200 K. The 55 free-energy barriers to desorption from metals were 22% off, mostly too high, which passes, but is no better than guessing one value for all (rev-vdW-DF2 was 30% off, mostly too low, and misses). Without Au and Ag r²SCAN+rVV10's error is 32%, which would miss. The 31 on bare oxides and graphite were 18% off, which passes (rev-vdW-DF2 was 29% off, and misses). The 20 prefactors of desorption were 1.5 decades off, mostly too high, which only just passes, but is no better than guessing one value for all. The 16 free-energy barriers to a first reaction on metals were 26% off, mostly too low, which misses (rev-vdW-DF2 was 26% off, mostly too low, and misses). The 14 free-energy barriers to a layer's decomposition on metals were 51% off, mostly too high, which misses, and is no better than guessing one value for all (rev-vdW-DF2 was 50% off, and misses). The worst was four times too high, in a perfect layer that left its fragments no free site, and 3 more layers gave no value. The 10 chances that a precursor reacts at a collision were 4.2 decades off, too high in 8, which misses, and is no better than guessing one value for all (rev-vdW-DF2 was 4.0 decades off, too high in 8, and misses). About half of those references are our estimates from the dose that saturates a face, whereas the calculation is for its best site. The 12 chances that H₂ or CH₄ reacts at a collision with a metal were 1.6 decades off, too high in 12, which passes (rev-vdW-DF2 was 1.0 decades off, too high in 10, and passes). The 43 full layers' densities were 27% off, which misses. On metals the outcome was right for 42 of 43 molecules that react on heating, and 18 of 27 that leave whole, which misses. Another 5 of its slowest cases hadn't ended. No rate was checked for a precursor of Mo, Ru or Hf, on a native oxide, or for any precursor on a layer. The SiOCH slab may not be in its lowest form. ", "definitions": "Energies are electronic ones, in eV, with no zero-point term. A binding energy, a top and a reaction energy count from the surface and the molecule apart, and are negative where they lie lower. A reaction's top is its highest saddle, or what stands in for one, and its products may lie higher still. Its barrier is that top above the whole molecule's bound state, as it's given. No barrier was searched between that state and the gas or a path's start, so the desorption barrier is taken as the binding's size. A reaction's values are those of the site where its path was followed, and its product may lie lower at another. A table of the fastest reaction's rates takes each method's own fastest at each temperature. But on a layer each reaction's way in from the gas was followed too, and gives the top where it's the harder step. A layer's loss counts from the intact layer, with any co-reactant apart. It's that of one of the better-held molecules, so a weaker one may go sooner, and the last ones later. A method that has no value for it is given r²SCAN+rVV10's in the fates. Those and the uptakes are a freshly dosed layer's, before any co-reactant. A star marks what is bound to the surface, and ·H a molecule or ligand that has taken up a hydrogen.", "rates": {"about": "Rates are by transition-state theory, from each named method's energies on r²SCAN+rVV10's structures, with a value for each temperature. The spread is the range of the methods' logarithms. rev-vdW-DF2 and optB88-vdW are close kin, so their agreement shows little. Gases are ideal, with their translation, rigid rotation, symmetry number and spin. Calculated vibrations are r²SCAN+rVV10's harmonic ones, of the whole molecule and of the surface's light atoms that it engages. A small imaginary one counts as real, and any under 50 cm⁻¹ is raised to that. Estimated vibrations come from a rule of ours, which turns a gas's rigid motions into soft vibrations and is fitted to calculated ones, so their prefactors are only typical ones. On 919 calculated states, most of them outside that fit, it misses the free energy's thermal part by 12% on average (about 13-fold in a rate at 280 °C), and by far more with bulky ligands, so it's shifted to match a like calculated state where there is one. For a bulky precursor that is bonded or reacting on an insulator's layer, that shift instead comes from fits of ours to how tightly its structure is held, made on about 4,000 calculated states. With each face left out in turn, they miss those states' thermal part by 5% on average (about threefold in a rate at 250 °C). They're less sure in the most crowded states, and at a top that is no saddle. Every site is taken to cover 0.2 nm², to match the calculated one, to ignore its neighbours and to trap each molecule that strikes it while it's empty. Desorption follows from that by detailed balance. “At once” marks a constant over kT/h, about 10¹³ s⁻¹, where this theory fails and no spread is given. A reaction's rate is how fast an unreacted site is converted for good, if that were its only reaction. A product can fall back until its by-product leaves, or until a further step uses it up, which is assumed to take a second. Only the time that a site spends unreacted is counted, so a rate can exceed that step's. A layer's group that leaves as a molecule counts as lost only once it's in the gas. An H atom that splits off an arriving molecule on a metal is assumed not to return. The rate includes the wait for a molecule, so it can't exceed the collisions, and methods that all reach that limit may still differ on the barrier. Tunnelling, other conformers and a weakly bound molecule's free gliding are left out, so the spread isn't the whole error. These are single steps on an ideal face, and not rates of growth.", "celsius": [150, 250, 350], "pressures_Pa": {"precursor": 10, "inhibitor": 100, "co-reactant": 100}}, "surfaces": {"Cu(111)": {"is": "bare Cu(111)", "work_function_eV": {"r²SCAN+rVV10": 4.93}}, "SiOCH": {"is": "methylated amorphous SiO₂ (a model of SiOCH), with 2.8 Si–CH₃ and 1.4 OH per nm²", "note": "This is one patch of 1.5 nm² of one glass, whose sites differ from each other and from other patches'. It has strained small rings, and hollows about 5 Å deep. Its methyls are all on top, where a real low-k film also has them inside, and often pores.", "slab's_band_edges_from_the_vacuum_eV": {"r²SCAN+rVV10": {"highest_filled": -7.73, "lowest_empty": -1.43}, "HSE06-D3(BJ)": {"highest_filled": -8.57, "lowest_empty": -1.24}}}}, "precursor_on_the_clean_surfaces": {"Cu(111)": {"cell": "0.88 nm², 64 atoms before the gas, 4×4 k-points and 540 eV", "doubts": ["Some of these results are doubtful; see the notes after them."], "whole_molecule": {"held_by": "2 bonds between its C and the face's Cu and 2 bonds between its Ru and the face's Cu", "shortest_distances_Å": {"its C to the face's Cu": 1.94, "its Ru to the face's Cu": 2.71}, "its_most_stretched_bond": "Ru–C, by 13%", "bader_charge_of_the_bound_molecule_e": -0.35, "binding_energy_eV": {"r²SCAN+rVV10": -1.17, "rev-vdW-DF2": -0.6, "optB88-vdW": -0.68, "spread": "0.57 eV (49%)"}, "vibrations": "calculated", "desorption": {"log10_prefactor_per_second_at_250_C": 18.4, "log10_rate_constant_per_second": {"r²SCAN+rVV10": [5.2, 7.7, 9.4], "rev-vdW-DF2": [11.9, "at once", "at once"], "optB88-vdW": [11.1, 12.5, "at once"], "spread": [6.7, null, null]}}}, "fastest_reaction_by_r²SCAN+rVV10_at_250_C": {"equation": "Ru(chd)(CO)₃ → Ru(CO)₃* + chd*", "doubts": ["Some of these results are doubtful; see the notes after them."], "sort": "scission of its Ru–chd bond", "lengths_at_its_top_Å": {"Ru–C, parting": 4.68}, "bader_charge_of_the_gas's_atoms_at_its_end_e": -0.45, "barrier_eV": {"r²SCAN+rVV10": 0.09, "rev-vdW-DF2": 0.09, "optB88-vdW": 0.05, "spread": "0.04 eV"}, "reaction_energy_eV": {"r²SCAN+rVV10": -1.77, "rev-vdW-DF2": -1.11, "optB88-vdW": -1.24, "spread": "0.66 eV (37%)"}, "vibrations": "calculated", "notes_on_the_results": {"doubts": ["Another proposed path, which might be lower, came to nothing in DFT.", "On its path the molecule comes near its periodic image, so the values include that contact.", "Its reaction energy is that of a lower form of the product, to which no way was calculated."]}}, "log10_rate_of_the_fastest_reaction_per_site_per_second": {"r²SCAN+rVV10": [4.2, 3.9, 1.6], "rev-vdW-DF2": [-3.8], "optB88-vdW": [2.0, -0.8, -2.7]}, "other_reactions": [{"equation": "Ru(chd)(CO)₃ → Ru(chd)(CO)₂* + CO*", "r²SCAN+rVV10": {"reaction_energy_eV": -1.77}, "notes_on_the_results": {"doubts": ["At 250 °C its product mostly falls back."]}}, {"equation": "Ru(chd)(CO)₃ → RuC₈H₇O₂* + H* + CO*, in which further bonds part too", "r²SCAN+rVV10": {"reaction_energy_eV": -1.48}, "notes_on_the_results": {"doubts": ["Bonds other than its own changed too, and the energies include that."]}}], "notes_on_the_results": {"doubts": ["The lowest pose, at -1.45 eV in r²SCAN+rVV10, has one of the molecule's own bonds open. It isn't taken as the bound molecule, as a reaction's path opens such a bond on its way. That can be easy, and a molecule that settles in that pose is held more firmly, and may face higher barriers, than is given."]}}, "SiOCH": {"cell": "1.45 nm², 109 atoms before the gas, 1×1 k-points and 540 eV", "whole_molecule": {"held_by": "1 hydrogen bond between its O and the face's H", "shortest_distances_Å": {"its O to the face's H": 2.04}, "bader_charge_of_the_bound_molecule_e": 0.01, "binding_energy_eV": {"r²SCAN+rVV10": -0.68, "rev-vdW-DF2": -0.6, "optB88-vdW": -0.85, "HSE06-D3(BJ)": -0.74, "ωB97M-V": -0.7, "spread": "0.25 eV (37%)"}, "vibrations": "calculated", "desorption": {"log10_prefactor_per_second_at_250_C": 18.3, "log10_rate_constant_per_second": {"r²SCAN+rVV10": [11.5, 12.8, "at once"], "rev-vdW-DF2": [12.5, "at once", "at once"], "optB88-vdW": [9.5, 11.2, 12.3], "HSE06-D3(BJ)": [10.8, 12.2, "at once"], "ωB97M-V": [11.3, 12.7, "at once"], "spread": [3.0, null, null]}}}, "fastest_reaction_by_r²SCAN+rVV10_at_250_C": {"equation": "Ru(chd)(CO)₃ → Ru(chd)(CO)₂* + CO", "sort": "loss of its CO to the gas", "lengths_at_its_top_Å": {"Ru–C, parting": 2.53, "Ru–O, forming": 2.67}, "barrier_eV": {"r²SCAN+rVV10": 1.61, "rev-vdW-DF2": 1.54, "optB88-vdW": 1.51, "HSE06-D3(BJ)": 1.67, "ωB97M-V": 1.59, "spread": "0.16 eV (10%)"}, "reaction_energy_with_the_by_product_in_the_gas_eV": {"r²SCAN+rVV10": 1.0, "rev-vdW-DF2": 1.07, "optB88-vdW": 0.81, "HSE06-D3(BJ)": 0.91, "ωB97M-V": 0.68, "spread": "0.39 eV (39%)"}, "desorption_barrier_of_the_by_product_eV": {"r²SCAN+rVV10": 0.33, "rev-vdW-DF2": 0.33, "optB88-vdW": 0.4, "HSE06-D3(BJ)": 0.37, "ωB97M-V": 0.32, "spread": "0.08 eV (24%)"}, "vibrations": "calculated and estimated", "log10_prefactor_per_second_at_250_C": 12.9}, "log10_rate_of_the_fastest_reaction_per_site_per_second": {"r²SCAN+rVV10": [-11.4, -10.9, -9.4], "rev-vdW-DF2": [-13.4, -11.2, -9.6], "optB88-vdW": [-9.1, -8.5, -7.3], "HSE06-D3(BJ)": [-12.3, -10.9, -9.4], "ωB97M-V": [-11.3, -10.6, -9.1], "spread": [4.3, 2.7, 2.3]}, "other_reactions": [{"equation": "O–H* + Ru(chd)(CO)₃ → O–Ru(CO)₃(chd·H)*", "r²SCAN+rVV10": {"reaction_energy_eV": -0.48}, "notes_on_the_results": {"doubts": ["At 250 °C its product mostly falls back."]}}]}}, "inhibitor_on_the_clean_surfaces": {"Cu(111)": {"cell": "0.88 nm², 64 atoms before the gas, 4×4 k-points and 510 eV", "whole_molecule": {"held_by": "no bond or hydrogen bond, going by distances", "shortest_distances_Å": {"its N to the face's Cu": 2.36}, "its_most_stretched_bond": "Si–N, by 4%", "bader_charge_of_the_bound_molecule_e": 0.0, "binding_energy_eV": {"r²SCAN+rVV10": -0.93, "rev-vdW-DF2": -0.66, "optB88-vdW": -0.81, "spread": "0.27 eV (29%)"}, "vibrations": "calculated", "desorption": {"log10_prefactor_per_second_at_250_C": 18.0, "log10_rate_constant_per_second": {"r²SCAN+rVV10": [7.8, 9.7, 11.0], "rev-vdW-DF2": [11.0, 12.4, "at once"], "optB88-vdW": [9.2, 10.9, 12.0], "spread": [3.2, 2.7, null]}}}, "fastest_reaction_by_r²SCAN+rVV10_at_250_C": {"equation": "SiMe₃(NMe₂) → C₅H₁₄NSi* + H*, by C–H scission", "doubts": ["Some of these results are doubtful; see the notes after them."], "sort": "scission of one of its C–H bonds", "lengths_at_its_top_Å": {"C–H, parting": 2.1}, "bader_charge_of_the_gas's_atoms_at_its_end_e": -0.26, "barrier_eV": {"r²SCAN+rVV10": 0.96, "rev-vdW-DF2": 0.87, "optB88-vdW": 0.94, "spread": "0.09 eV (9%)"}, "top_eV": {"r²SCAN+rVV10": 0.03, "rev-vdW-DF2": 0.21, "optB88-vdW": 0.13, "spread": "0.18 eV"}, "reaction_energy_eV": {"r²SCAN+rVV10": -0.37, "rev-vdW-DF2": -0.09, "optB88-vdW": -0.17, "spread": "0.28 eV (76%)"}, "vibrations": "calculated", "log10_prefactor_per_second_at_250_C": 13.2, "notes_on_the_results": {"doubts": ["By r²SCAN+rVV10 at 250 °C its H could return within a second, so its rate holds only if that H is carried off."]}}, "log10_rate_of_the_fastest_reaction_per_site_per_second": {"r²SCAN+rVV10": [0.8, 0.7, 0.7], "rev-vdW-DF2": [-1.3, -1.0, -0.8], "optB88-vdW": [-0.3, -0.2, -0.1], "spread": [2.1, 1.7, 1.5]}, "other_reactions": [{"equation": "SiMe₃(NMe₂) → SiMe₃* + NMe₂*", "r²SCAN+rVV10": {"reaction_energy_eV": -0.45}}]}, "SiOCH": {"cell": "1.45 nm², 109 atoms before the gas, 1×1 k-points and 540 eV", "whole_molecule": {"held_by": "1 hydrogen bond between its N and the face's H", "shortest_distances_Å": {"its N to the face's H": 1.68}, "bader_charge_of_the_bound_molecule_e": 0.08, "binding_energy_eV": {"r²SCAN+rVV10": -0.84, "rev-vdW-DF2": -0.79, "optB88-vdW": -0.98, "HSE06-D3(BJ)": -0.88, "ωB97M-V": -0.82, "spread": "0.19 eV (23%)"}, "vibrations": "calculated", "desorption": {"log10_prefactor_per_second_at_250_C": 18.2, "log10_rate_constant_per_second": {"r²SCAN+rVV10": [9.3, 11.0, 12.2], "rev-vdW-DF2": [9.9, 11.5, 12.6], "optB88-vdW": [7.6, 9.7, 11.0], "HSE06-D3(BJ)": [8.8, 10.6, 11.8], "ωB97M-V": [9.5, 11.2, 12.3], "spread": [2.3, 1.8, 1.6]}}}, "fastest_reaction_by_r²SCAN+rVV10_at_250_C": {"equation": "O–H* + SiMe₃(NMe₂) → O–SiMe₃* + HNMe₂", "sort": "exchange of its NMe₂ with the face's O–H", "lengths_at_its_top_Å": {"O–H, parting": 1.65, "H–N, forming": 1.05, "Si–O, forming": 2.31}, "barrier_eV": {"r²SCAN+rVV10": 0.56, "rev-vdW-DF2": 0.52, "optB88-vdW": 0.49, "HSE06-D3(BJ)": 0.58, "ωB97M-V": 0.5, "spread": "0.09 eV (16%)"}, "top_eV": {"r²SCAN+rVV10": -0.28, "rev-vdW-DF2": -0.27, "optB88-vdW": -0.49, "HSE06-D3(BJ)": -0.3, "ωB97M-V": -0.32, "spread": "0.22 eV (79%)"}, "reaction_energy_with_the_by_product_in_the_gas_eV": {"r²SCAN+rVV10": -1.0, "rev-vdW-DF2": -0.93, "optB88-vdW": -1.06, "HSE06-D3(BJ)": -1.07, "ωB97M-V": -1.02, "spread": "0.14 eV (14%)"}, "desorption_barrier_of_the_by_product_eV": {"r²SCAN+rVV10": 0.41, "rev-vdW-DF2": 0.4, "optB88-vdW": 0.57, "HSE06-D3(BJ)": 0.46, "ωB97M-V": 0.45, "spread": "0.17 eV (41%)"}, "vibrations": "calculated", "log10_prefactor_per_second_at_250_C": 11.9}, "log10_rate_of_the_fastest_reaction_per_site_per_second": {"r²SCAN+rVV10": [0.6, 0.3, 0.0], "rev-vdW-DF2": [0.5, 0.2, 0.0], "optB88-vdW": [3.0, 2.2, 1.7], "HSE06-D3(BJ)": [0.8, 0.4, 0.2], "ωB97M-V": [1.1, 0.6, 0.4], "spread": [2.5, 2.0, 1.7]}}}, "inhibitor_layers": {"Cu(111)": {"form": "a layer of SiC₅H₁₄N from SiMe₃(NMe₂), held by C–Cu bonds (SiMe₃(NMe₂) → SiC₅H₁₄N* + ½ H₂)", "height_Å": 6.2, "bonds_to_the_face": {"C–Cu": {"for_each_molecule": 1.5, "mean_Å": 2.17}, "N–Cu": {"for_each_molecule": 0.2, "mean_Å": 2.19}}, "share_of_the_face_hidden_from_above": 0.98, "widest_opening_from_above_Å": 0.5, "widest_opening_with_one_missing_Å": 5.2, "energy_of_adding_the_first_eV": {"r²SCAN+rVV10": -0.1, "rev-vdW-DF2": 0.21, "optB88-vdW": 0.15, "spread": "0.31 eV (310%)"}, "notes_on_the_results": {"doubts": ["By r²SCAN+rVV10 this form wouldn't be taken up in 100 s at 100 Pa and then stay for a second, between 100 and 300 °C, so the layer may not form.", "At 200 °C, with the inhibitor at 100 Pa and what it gives off at 0.1 Pa, this layer's free energy is about 2.2 eV a cell above that of the clean face, by r²SCAN+rVV10 and a lone molecule's thermal terms. So it would fill only with more of the inhibitor, or less of that gas."]}}, "SiOCH": {"form": "a layer of SiC₃H₉ from SiMe₃(NMe₂), held by Si–O bonds, in place of some of the face's H (SiMe₃(NMe₂) + H* → SiC₃H₉* + C₂H₇N)", "doubts": ["Some of these results are doubtful; see the notes after them."], "molecules_in_the_cell": 1, "molecules_per_nm2": 0.7, "height_Å": 3.1, "bonds_to_the_face": {"Si–O": {"for_each_molecule": 1.0, "mean_Å": 1.65}}, "share_of_the_face_hidden_from_above": 0.2, "widest_opening_from_above_Å": 10.4, "face's_protons_left_in_the_cell": {"O–H": 1}, "energy_of_adding_the_first_eV": {"r²SCAN+rVV10": -1.0, "rev-vdW-DF2": -0.94, "optB88-vdW": -1.09, "HSE06-D3(BJ)": -1.1, "ωB97M-V": -1.03, "spread": "0.16 eV (16%)"}, "loss_by_H₂": {"equation": "C₃H₉Si* + H₂ → C₃H₁₀Si + H*", "top_eV": {"r²SCAN+rVV10": 2.55, "rev-vdW-DF2": 2.48, "optB88-vdW": 2.53, "HSE06-D3(BJ)": 2.57, "ωB97M-V": 2.67, "spread": "0.19 eV (7%)"}, "reaction_energy_with_the_by_product_in_the_gas_eV": {"r²SCAN+rVV10": 1.37, "rev-vdW-DF2": 1.31, "optB88-vdW": 1.5, "HSE06-D3(BJ)": 1.38, "ωB97M-V": 1.38, "spread": "0.19 eV (14%)"}, "vibrations": "calculated", "log10_rate_per_molecule_per_second": {"r²SCAN+rVV10": [-27.3, -21.4, -17.4], "rev-vdW-DF2": [-26.5, -20.7, -16.8], "optB88-vdW": [-27.1, -21.2, -17.2], "HSE06-D3(BJ)": [-27.5, -21.5, -17.5], "ωB97M-V": [-28.8, -22.6, -18.4], "spread": [2.3, 1.9, 1.6]}}, "notes_on_the_results": {"doubts": ["The layer that we call full hides 20% of the face, not counting the face's own groups, and has an opening 10.4 Å wide. One more molecule can be added, and only our criterion on its energy stops the layer there."]}}}, "precursor_on_a_full_layer": {"Cu(111)": "It wasn't calculated, since this layer isn't shown to stay at any of these temperatures, by any of the methods.", "SiOCH": {"cell": "1.45 nm², with 121 atoms in the slab and its layer, 1×1 k-points and a cutoff of 540 eV", "not_searched": ["No attack on the inhibitor was searched, since none of the usual sorts suits it and this precursor."], "whole_molecule": {"held_by": "no bond or hydrogen bond, going by distances", "shortest_distances_Å": {"its C to the face's O": 3.03}, "height_of_its_Ru_above_the_undisturbed_layer's_highest_heavy_atom_Å": 0.4, "bader_charge_of_the_bound_molecule_e": 0.0, "binding_energy_eV": {"r²SCAN+rVV10": -0.65, "rev-vdW-DF2": -0.58, "optB88-vdW": -0.84, "HSE06-D3(BJ)": -0.7, "ωB97M-V": -0.7, "spread": "0.26 eV (40%)"}, "vibrations": "estimated", "desorption": {"log10_prefactor_per_second_at_250_C": 18.1, "log10_rate_constant_per_second": {"r²SCAN+rVV10": [11.7, 12.9, "at once"], "rev-vdW-DF2": [12.5, "at once", "at once"], "optB88-vdW": [9.4, 11.1, 12.2], "HSE06-D3(BJ)": [11.1, 12.4, "at once"], "ωB97M-V": [11.0, 12.4, "at once"], "spread": [3.1, null, null]}}}, "fastest_reaction_by_r²SCAN+rVV10_at_250_C": {"equation": "Ru(chd)(CO)₃ → Ru(chd)(CO)₂* + CO", "doubts": ["Some of these results are doubtful; see the notes after them."], "sort": "loss of its CO to the gas", "lengths_at_its_top_Å": {"Ru–C, parting": 2.99, "Ru–O, forming": 2.81}, "barrier_eV": {"r²SCAN+rVV10": 1.71, "rev-vdW-DF2": 1.75, "optB88-vdW": 1.64, "HSE06-D3(BJ)": 1.73, "ωB97M-V": 1.48, "spread": "0.27 eV (16%)"}, "reaction_energy_with_the_by_product_in_the_gas_eV": {"r²SCAN+rVV10": 1.29, "rev-vdW-DF2": 1.35, "optB88-vdW": 1.08, "HSE06-D3(BJ)": 1.22, "ωB97M-V": 0.9, "spread": "0.45 eV (35%)"}, "desorption_barrier_of_the_by_product_eV": {"r²SCAN+rVV10": 0.24, "rev-vdW-DF2": 0.19, "optB88-vdW": 0.29, "HSE06-D3(BJ)": 0.23, "ωB97M-V": 0.22, "spread": "0.10 eV (42%)"}, "vibrations": "estimated", "log10_prefactor_per_second_at_250_C": 13.0, "notes_on_the_results": {"doubts": ["Its product is a neutral RuC₈H₈O₂ with no bond to the face or the layer, which could desorb. That wasn't calculated, so its rate isn't that of anything's staying, and leaves out any escape before that product falls back."]}}, "log10_rate_of_the_fastest_reaction_per_site_per_second": {"r²SCAN+rVV10": [-14.6, -12.1, -10.3], "rev-vdW-DF2": [-15.8, -13.0, -11.1], "optB88-vdW": [-11.7, -9.6, -8.2], "HSE06-D3(BJ)": [-14.3, -11.8, -10.1], "ωB97M-V": [-11.1, -9.2, -7.9], "spread": [4.7, 3.8, 3.2]}}}, "precursor_on_a_layer_with_one_molecule_missing": {"Cu(111)": "It wasn't calculated, since this layer isn't shown to stay at any of these temperatures, by any of the methods.", "SiOCH": "The cell holds one molecule, so this is the clean surface."}, "comparison": {"about": "These are calculated steps on ideal slabs, and no forecast of whether or where a film grows, even where the methods agree. A rule that we built on such steps called 22 of 50 published cases of selective deposition rightly (44%), where always saying “no selectivity” gets 25. What follows comes from the same states as the rates above. The precursor's uptake is how often an empty site gains it for at least a second. Where the bound molecule stays that long, every collision is assumed to count, less any that a calculated saddle before that state turns back. Otherwise it's the collisions times the chance of its likeliest reaction that leaves its central atom there. It has a range where a product can fall back or carry that atom off, or where the whole molecule, if it ignored its neighbours, would fill most sites but leaves within a second, as the further step that uses that state up takes a second or no time. Where r²SCAN+rVV10 has a by-product leave within that second, its calculated exit is the further step, and gives no range. By our own criterion the inhibitor stays where a lone molecule takes the layer's form within 100 s at 100 Pa, and then can't return to the gas within a second. A form that loses an H to a metal, or an acidic one to a bare metallic nitride's N or a metal's adsorbed O (whose hop to the metal is assumed), stays instead unless it's over 0.2 eV uphill in free energy, with that H adsorbed or gone as H₂ at 0.1 Pa, and always where we lack the H's energy. The layer is then taken to be complete, unless heat removes one of its molecules, or takes one over the top of a scission on a metal (other than a β hydrogen's), within a second, which may only thin it, and the precursor then has no rate. Nor has it where a form that wouldn't last crosses such a top, or loses one of two fragments other than H, sooner than it returns to the gas. Otherwise, where no form stays the surface is taken to be clean, though a few molecules may still break there, and where only another form does, whose layer wasn't calculated, the precursor has no rate. A layer is full by our own cut-off on what a further molecule gains, and a missing molecule's site is as it was before the inhibitor came. Further bonds, cross-links and reactions of a molecule's leftover ligands are left out, and only a few sorts of loss were searched. A form that has given off a by-product is assumed not to return, though on a hydroxylated oxide it might, by taking a neighbouring OH's proton.", "the_inhibitor's_fate": {"Cu(111)": {"r²SCAN+rVV10": ["doesn't stay", "doesn't stay", "doesn't stay"], "rev-vdW-DF2": ["doesn't stay", "doesn't stay", "doesn't stay"], "optB88-vdW": ["doesn't stay", "doesn't stay", "doesn't stay"]}, "SiOCH": {"note": "These leave out its decomposition, which has no calculated rate.", "r²SCAN+rVV10": ["stays", "stays", "stays"], "rev-vdW-DF2": ["stays", "stays", "stays"], "optB88-vdW": ["stays", "stays", "stays"], "HSE06-D3(BJ)": ["stays", "stays", "stays"], "ωB97M-V": ["stays", "stays", "stays"]}}, "log10_of_the_precursor's_uptake_on_Cu(111)_over_that_on_SiOCH": {"without the inhibitor": {"r²SCAN+rVV10": ["14.6 to 15.6", "12.8 to 14.8", "9.5 to 13.5"], "rev-vdW-DF2": ["11.4 to 17.6", "7.3 to 15.2", "4.5 to 13.3"], "optB88-vdW": ["9.5 to 13.3", "5.8 to 12.6", "3.2 to 11.4"], "spread": [5.1, 7.0, 6.3]}}, "at_250_C": {"the inhibitor": "By r²SCAN+rVV10, on Cu(111) the inhibitor doesn't stay, and on SiOCH it stays. On SiOCH one more molecule would still lower the free energy, by about 0.4 eV, so a real layer may be denser, and may block better. On SiOCH the layer that we call full hides only 20% of the face, not counting any groups of the face's own. On SiOCH no rate is given for the layer's loss by heat.", "without the inhibitor": "By r²SCAN+rVV10, on Cu(111) the precursor is taken up by reacting (Ru(chd)(CO)₃ → Ru(CO)₃* + chd*), at about 10^4 s⁻¹. On SiOCH the precursor is taken up by reacting (Ru(chd)(CO)₃ → Ru(chd)(CO)₂* + CO), at under 10^-10 s⁻¹, or at about 10^-9 s⁻¹ if the product of another path (O–H* + Ru(chd)(CO)₃ → O–Ru(CO)₃(chd·H)*), which can fall back, is used up at once. Its calculated uptake is at least tenfold faster on Cu(111) by all 3 methods."}}}